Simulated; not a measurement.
{"formula": "Nd2O2Te", "space_group": "I4/mmm", "property": "Seebeck coefficient against doping and temperature", "of": {"carriers": "holes"}, "method": {"name": "Boltzmann equation at a constant relaxation time, on HSE06's bands without spin–orbit coupling, as our own script fitted them to its levels and r²SCAN's", "program": "Our DFT code and BoltzTraP2 26.3.1", "known_error": "In our only tests with gaps over 1 eV in r²SCAN, on three oxides and TiCoSb, whose gaps reach 2.2 eV, it fell short of all 14 measured coefficients, typically by a third. Those tests were with spin–orbit coupling."}, "notes": ["BoltzTraP2 interpolated the bands from 432 k-points that symmetry leaves distinct, and misses further points near the edges by about 1 meV.", "Each mass is that of one parabolic band with as many holes and the same conductivity or Seebeck coefficient.", "The values without an axis are for grains of all orientations side by side.", "While one sign of carrier conducts, the coefficient depends on how the relaxation time changes with energy, and not on its length. The second set of values has scattering in proportion to the density of states, which in doped crystals missed measurements by more, nearly always falling short, and sometimes had the wrong sign.", "Doping only moves the Fermi level in the static crystal's bands, which is crude at 10²¹ per cm³. Phonon drag and polarons are left out, and whether the crystal can be so doped or so heated isn't calculated.", "The remaining notes are on the crystal's structure and ground state.", "Nd is calculated as trivalent, with its 4f electrons held in the core, so their moment and levels are left out. Its PAW file is pslibrary's, regenerated with an added f projector that was set by agreement with VASP.", "The gap in r²SCAN is typically 20 to 30% too narrow, by our tests.", "With spin–orbit coupling a gap in r²SCAN is usually too narrow, so it needn't be nearer the real one than the gap without.", "The ground state's values with spin–orbit coupling are our DFT code's without it, plus the changes that VASP finds in r²SCAN, since our DFT code can't add it with our PAW files that hold 4f electrons in the core."], "caution": "Some of these results are doubtful; see the notes after them.", "structure": {"cell": {"a": 4.061, "c": 12.943}, "sites": [["Nd", "4e", 0, 0, 0.34], ["O", "4d", 0, 0.5, 0.25], ["Te", "2a", 0, 0, 0]], "relaxed_in": "r²SCAN", "starting_structure": "a measured one from the Crystallography Open Database"}, "values": {"net_doping_per_cm3": [1e+18, 1e+19, 1e+20, 1e+21], "seebeck_coefficient_microvolt_per_K": {"300 K": [622, 425, 232, 69], "600 K": [703, 504, 308, 125], "900 K": [747, 549, 351, 161]}, "seebeck_coefficient_with_scattering_by_density_of_states_microvolt_per_K": {"300 K": [571, 374, 192, 53], "600 K": [667, 469, 275, 101], "900 K": [720, 522, 325, 144]}, "seebeck_coefficient_by_axis_microvolt_per_K": {"a": {"300 K": [624, 426, 233, 70], "600 K": [704, 506, 309, 126], "900 K": [748, 550, 352, 162]}, "c": {"300 K": [599, 401, 209, 52], "600 K": [673, 475, 278, 93], "900 K": [708, 510, 312, 116]}}, "conductivity_over_relaxation_time_1e18_per_ohm_m_s": {"300 K": [0.059, 0.59, 5.8, 54], "600 K": [0.055, 0.55, 5.5, 52], "900 K": [0.053, 0.53, 5.3, 51]}, "conductivity_over_relaxation_time_by_axis_1e18_per_ohm_m_s": {"a": {"300 K": [0.084, 0.84, 8.3, 78], "600 K": [0.08, 0.8, 7.9, 76], "900 K": [0.077, 0.77, 7.6, 74]}, "c": {"300 K": [0.0084, 0.084, 0.79, 5.5], "600 K": [0.0064, 0.064, 0.62, 4.9], "900 K": [0.0053, 0.052, 0.51, 4.2]}}, "fermi_level_below_the_valence_band_top_eV": {"300 K": [-0.12, -0.06, 0.01, 0.13], "600 K": [-0.3, -0.18, -0.05, 0.12], "900 K": [-0.49, -0.31, -0.13, 0.09]}, "conductivity_mass_in_electron_masses": {"300 K": [0.48, 0.48, 0.49, 0.53], "600 K": [0.51, 0.51, 0.51, 0.54], "900 K": [0.53, 0.53, 0.54, 0.56]}, "seebeck_mass_in_electron_masses": {"300 K": [2.7, 2.7, 2.7, 2.4], "600 K": [2.5, 2.5, 2.5, 2.4], "900 K": [2.4, 2.4, 2.4, 2.3]}, "highest_power_factor_over_relaxation_time_1e10_W_per_m_K2_s": {"300 K": 37, "600 K": 84, "900 K": 130}, "doping_at_that_power_factor_per_cm3": {"300 K": 3e+20, "600 K": 7e+20, "900 K": 1e+21}, "seebeck_coefficient_at_that_power_factor_microvolt_per_K": {"300 K": 152, "600 K": 155, "900 K": 161}, "gap_of_these_bands_eV": 2.26}, "ground_state": {"method": "r²SCAN", "program": "our DFT code", "energy_above_hull_meV_per_atom": 0, "magnetic_order_without_4f_moments": "none"}, "notes_on_the_results": {"notes": ["The bands are r²SCAN's, corrected by a fit to HSE06's own levels at 60 k-points. Near the edges the fit misses a point that is left out of it by about 1 meV, on average.", "The bands have a gap of 2.26 eV, against a gap of 1.97 eV in r²SCAN. The 4f electrons of Nd are held in the core. That leaves out their moments, which would scatter the carriers, and their levels, which may lie in the gap and trap them.", "Within 0.3 eV of their top, the valence bands have maxima at a point near k = (0.39, 0, 0.01) (4 valleys) and at Γ (one valley, 0.23 eV lower). Here k is in the reciprocal axes of the conventional cell. Valleys with a barrier of under 15 meV between them count as one.", "These bands leave out spin–orbit coupling, which our DFT code can't give with the PAW files that we made to hold 4f in the core. It would change the coefficient wherever it splits or moves a band's edge. In VASP's r²SCAN, the bands have a gap of 1.88 eV with it, and a gap of 1.98 eV without.", "The highest power factor is sought among the dopings of 10¹⁷ to 10²¹ per cm³ that give the coefficient the carriers' own sign, and leave the Fermi level within 0.5 eV of the gap. At 900 K it is still rising at one of those limits.", "The remaining notes are on the crystal's structure and ground state.", "The ground state's band edges weren't searched for again with spin–orbit coupling, so its gap with that may be too wide."]}, "run_times": {"this_property": ["Our DFT code, r²SCAN single point with band energies, 6 runs (5 atoms, 100 k-points): from 6 s (bands at 12 k-points) to 16 s (bands at 180 k-points) on 4 vCPUs (Intel Xeon), summing to 60 s.", "Gaussian-process model of a hybrid's correction to the bands, 3 runs: 1 to 2 s each on 4 vCPUs (AMD EPYC), summing to 4 s.", "Our DFT code, HSE06 single point with band energies, 2 runs (5 atoms, 75 k-points, light settings): 1.7 min (bands at 20 k-points) and 2.3 min (bands at 28 k-points) on 16 vCPUs (Intel Xeon).", "BoltzTraP2, band interpolation and Boltzmann transport (5 atoms, 4 bands, 432 irreducible k-points): 5 s on 4 vCPUs (AMD EPYC).", "BoltzTraP2, band interpolation and search for valleys (5 atoms, 4 bands, 432 irreducible k-points): 4 s on 4 vCPUs (AMD EPYC).", "Together these used 69 vCPU-minutes."]}}